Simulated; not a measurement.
{"formula": "C6ON4", "space_group": "P2_1/c", "property": "electric field gradients and quadrupole couplings", "method": {"name": "r²SCAN+rVV10", "program": "dft", "known_error": "In our tests on 74 crystals, 83 quadrupole couplings of various elements lay typically 10% from the measured ones, and within 25% four times in five, though small ones can be far off."}, "notes": ["The gradients are for atoms at rest. Vzz is the tensor's principal value of largest size. A coupling is the size of eQVzz/h, for the isotope's tabulated quadrupole moment Q (Stone, IAEA, INDC(NDS)-0833, 2021). A site's number counts its element's sites in the structure's order.", "The remaining notes are on the crystal's structure and ground state.", "In a crystal of molecules, the gap in r²SCAN+rVV10 was typically 35 to 45% narrower than by G₀W₀ in our tests."], "structure": {"cell": {"a": 9.422, "b": 5.87, "c": 12.031, "beta": 112.84}, "sites": [["C", "4e", 0.0851, 0.1856, 0.3613], ["C", "4e", 0.2237, 0.0518, 0.393], ["C", "4e", 0.2314, 0.6588, 0.957], ["C", "4e", 0.2394, 0.2041, 0.2018], ["C", "4e", 0.3049, 0.0603, 0.3066], ["C", "4e", 0.3838, 0.643, 0.7948], ["O", "4e", 0.3642, 0.1726, 0.4205], ["N", "4e", 0.0264, 0.7086, 0.673], ["N", "4e", 0.1817, 0.1775, 0.6204], ["N", "4e", 0.2422, 0.6676, 0.5042], ["N", "4e", 0.4447, 0.69, 0.2894]], "relaxed_in": "r²SCAN+rVV10", "starting_structure": "a measured one from the Crystallography Open Database"}, "values": {"sites": {"C1": {"Vzz_1e21_V_per_m2": -2.68, "asymmetry": 0.08}, "C2": {"Vzz_1e21_V_per_m2": 2.38, "asymmetry": 0.44}, "C3": {"Vzz_1e21_V_per_m2": -2.46, "asymmetry": 0.07}, "C4": {"Vzz_1e21_V_per_m2": -2.6, "asymmetry": 0.14}, "C5": {"Vzz_1e21_V_per_m2": 2.39, "asymmetry": 0.42}, "C6": {"Vzz_1e21_V_per_m2": -2.59, "asymmetry": 0.1}, "O": {"Vzz_1e21_V_per_m2": -23.1, "asymmetry": 0.1, "isotope": "17O", "quadrupole_coupling_size_MHz": 14.3, "highest_NQR_line_MHz": 4.27}, "N1": {"Vzz_1e21_V_per_m2": -8.7, "asymmetry": 0.15, "Vzz_axis": "towards a neighbouring C", "isotope": "14N", "quadrupole_coupling_size_MHz": 4.3, "highest_NQR_line_MHz": 3.38}, "N2": {"Vzz_1e21_V_per_m2": -8.77, "asymmetry": 0.1, "Vzz_axis": "towards a neighbouring C", "isotope": "14N", "quadrupole_coupling_size_MHz": 4.34, "highest_NQR_line_MHz": 3.36}, "N3": {"Vzz_1e21_V_per_m2": -9.24, "asymmetry": 0.14, "Vzz_axis": "towards a neighbouring C", "isotope": "14N", "quadrupole_coupling_size_MHz": 4.56, "highest_NQR_line_MHz": 3.58}, "N4": {"Vzz_1e21_V_per_m2": -8.85, "asymmetry": 0.13, "Vzz_axis": "towards a neighbouring C", "isotope": "14N", "quadrupole_coupling_size_MHz": 4.37, "highest_NQR_line_MHz": 3.42}}}, "ground_state": {"method": "r²SCAN+rVV10", "program": "dft", "energy_above_hull_meV_per_atom": 761, "magnetic_order": "none"}, "notes_on_the_results": {"notes": ["By Löwdin's projections, N2's p orbital along the axis of Vzz holds 1.50 electrons, and the two across it 1.06 each on average; N3's p orbital along the axis of Vzz holds 1.50 electrons, and the two across it 1.04 each on average; N4's p orbital along the axis of Vzz holds 1.50 electrons, and the two across it 1.06 each on average. These counts move charge from anions to cations, so they compare only between sites with like neighbours, and to about 0.03 electron. In our tests such counts followed large changes of a gradient, but not always those of about 10%.", "The remaining notes are on the crystal's structure and ground state.", "Its volume ends 6% smaller than in the measured structure from which it began. The calculation leaves out thermal and zero-point expansion."]}, "run_times": {"this_property": ["r²SCAN+rVV10 single point with electric field gradients (44 atoms, 72 k-points): 16 s on 16 vCPUs (AMD EPYC).", "r²SCAN+rVV10 single point (44 atoms, 72 k-points): 22 s on 16 vCPUs (AMD EPYC).", "Together these used 10 vCPU-minutes."]}}